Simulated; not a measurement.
{"formula": "Na8Sb2S", "space_group": "C2/m", "property": "band gap", "method": {"name": "HSE06, without phonons or spin–orbit coupling, but for the values that name the coupling", "program": "dft", "known_error": "In our tests on 27 semiconductors to which it gave under 1 eV, HSE06 missed the measured gap by 0.2 eV on average."}, "notes": ["The change that spin–orbit coupling makes to the gap is from HSE06 made self-consistent with it.", "Coordinates of k are in the reciprocal axes of the conventional cell."], "structure": {"cell": {"a": 17.737, "b": 5.19, "c": 6.743, "beta": 112.06}, "sites": [["Na", "4i", 0.1058, 0, 0.4105], ["Na", "4i", 0.1489, 0, 0.9365], ["Na", "4i", 0.2842, 0, 0.7306], ["Na", "4i", 0.4933, 0, 0.2333], ["Sb", "4i", 0.3331, 0, 0.3228], ["S", "2a", 0, 0, 0]], "relaxed_in": "r²SCAN+rVV10", "starting_structure": "a calculated one from the Alexandria database"}, "values": {"band_gap_eV": 0.97, "gap_type": "indirect", "valence_top_at": "zone-boundary point k = (1, 0, 0)", "conduction_bottom_at": "Γ", "least_direct_gap_eV": 1.03, "least_direct_gap_at": "Γ", "band_gap_with_spin_orbit_eV": 0.92, "gap_type_with_spin_orbit": "indirect, but nearly direct", "least_direct_gap_with_spin_orbit_eV": 0.95}, "ground_state": {"method": "r²SCAN+rVV10", "program": "dft", "energy_above_hull_meV_per_atom": 40, "band_gap_eV": 0.86, "band_gap_with_spin_orbit_eV": 0.82, "magnetic_order": "none"}, "run_times": {"this_property": ["HSE06 single point with band energies, 2 runs (11 atoms): 12 s (15 k-points, bands at 1 k-point) and 30 s (48 k-points, bands at 2 k-points) on 16 vCPUs (Intel Xeon).", "HSE06+SOC single point with band energies (11 atoms, 15 k-points, bands at 1 k-point): 57 s on 16 vCPUs (Intel Xeon).", "Together these used 26 vCPU-minutes."]}}